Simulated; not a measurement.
{"formula": "BiMnSe2Br", "space_group": "Pnma", "property": "electronic permittivity and Born charges", "method": {"name": "HSE06 perturbation theory, with the ions held, on the structure from r²SCAN+rVV10, in its magnetic order and averaged over that order's domains", "program": "dft", "known_error": "In our tests of HSE06 on 15 magnetic insulators, beside four in which it gave no value or didn't finish, the electronic permittivity was typically 6% from the measured one, and no crystal's mean error was much over 10%, except in two compounds of Eu, whose values were 20 and 51% too high."}, "notes": ["The indices and the reflectance, at normal incidence, hold well below the gap and above the vibrations, and the polarisability is by Clausius and Mossotti's relation. A single permittivity is a mean over directions, and the single index and the reflectance follow from the mean electronic permittivity. The principal indices are listed lowest first, and the birefringence is their spread.", "Tensors have x along a and y in the plane of a and b, and a Born tensor is that of the atom at its site's listed position, with a row for each direction of the field. An element's sites are numbered in the structure's order.", "The structure's stability wasn't tested in HSE06.", "The values leave out spin–orbit coupling.", "The remaining notes are on the crystal's structure and ground state.", "Without spin–orbit coupling, the gap in r²SCAN+rVV10 of a compound of Pb, Bi or Po can be far wider than the real one, as it is in PbTe and Bi₂Te₃.", "With spin–orbit coupling a gap in r²SCAN+rVV10 is usually too narrow, so it needn't be nearer the real one than the gap without.", "r²SCAN+rVV10 can choose the wrong magnetic order, or give one to a crystal that really has none."], "caution": "Some of these results are doubtful; see the notes after them.", "values": {"electronic_permittivity": 8.57, "refractive_index": 2.93, "principal_refractive_indices": [2.763, 2.833, 3.172], "birefringence": 0.409, "reflectance_below_the_gap": 0.241, "electronic_polarisability_Å3_per_formula_unit": 21.8, "electronic_permittivity_tensor": [[7.63, 0, 0], [0, 10.1, 0], [0, 0, 8.03]], "born_charges_e": [{"site": "Bi", "mean": 4.21, "tensor": [[3.43, 0, 0.41], [0, 5.87, 0], [0.52, 0, 3.32]]}, {"site": "Mn", "mean": 2.85, "tensor": [[2.51, 0, 0.26], [0, 2.88, 0], [0.93, 0, 3.17]]}, {"site": "Se1", "mean": -2.51, "tensor": [[-2.07, 0, 0.78], [0, -3.37, 0], [0.77, 0, -2.07]]}, {"site": "Se2", "mean": -2.69, "tensor": [[-2.09, 0, 0.05], [0, -3.44, 0], [0.54, 0, -2.53]]}, {"site": "Br", "mean": -1.87, "tensor": [[-1.78, 0, -0.77], [0, -1.93, 0], [-0.4, 0, -1.88]]}]}, "structure": {"cell": {"a": 9.868, "b": 4.022, "c": 12.853}, "sites": [["Bi", "4c", 0.1968, 0.25, 0.0318], ["Mn", "4c", 0.4943, 0.25, 0.76], ["Se", "4c", 0.2487, 0.25, 0.6792], ["Se", "4c", 0.445, 0.25, 0.3814], ["Br", "4c", 0.067, 0.25, 0.3897]], "relaxed_in": "r²SCAN+rVV10", "starting_structure": "a calculated one from the Open Quantum Materials Database"}, "ground_state": {"method": "r²SCAN+rVV10", "program": "dft", "energy_above_hull_meV_per_atom": 0, "magnetic_order": "antiferromagnetic"}, "notes_on_the_results": {"notes": ["Those differ slightly, which adds to the error of any difference between the runs, and can by itself fail a check.", "The field's first k-mesh was too coarse, so HSE06's response is from a finer one.", "The remaining notes are on the crystal's structure and ground state.", "The ground state's band edges weren't searched for again with spin–orbit coupling, so its gap with that may be too wide."]}, "run_times": {"this_property": ["HSE06 single point (40 atoms, 6 k-points, spin-polarised): 1.8 min on 16 vCPUs (AMD EPYC).", "HSE06 DFPT permittivity and Born charges with their ground state (40 atoms, 6 k-points, spin-polarised): 2.7 h on 32 vCPUs (AMD EPYC).", "PBEsol+U single point, 2 runs (40 atoms, spin-polarised): 14 s (12 k-points) and 20 s (40 k-points) on 16 vCPUs (AMD EPYC).", "PBEsol+U single point with band energies, 2 runs (40 atoms, 40 k-points, spin-polarised): 73 s (bands at 28 k-points) and 85 s (bands at 49 k-points) on 16 vCPUs (AMD EPYC).", "PBEsol+U DFPT permittivity and Born charges with their ground state (40 atoms, 6 k-points, spin-polarised): 11 min on 16 vCPUs (AMD EPYC).", "PBEsol+U DFPT permittivity and Born charges with their ground state (40 atoms, 24 k-points, 72-point k-mesh for the density and further k-points of its own for the field's response, spin-polarised): 33 min on 32 vCPUs (Intel Xeon).", "HSE06 DFPT permittivity and Born charges with their ground state (40 atoms, 24 k-points, further k-points of its own for the field's response, spin-polarised): 3.0 h on 32 vCPUs (Intel Xeon).", "Together these used 206 vCPU-hours."]}}